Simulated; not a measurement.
{"formula": "ReGe2", "space_group": "C2/m", "property": "orbital make-up of the electronic states", "method": {"name": "r²SCAN, with Löwdin's projections of the states", "program": "our DFT code", "known_error": "In our tests on 61 crystals, our DFT code and VASP agreed within 0.05 eV on a centre and 1 point on a share nine times in ten, but another choice of orbitals often changes a share by 10 to 60% of itself, and typically moves a centre by 0.1 eV, or by 0.3 for an early metal's d and 0.7 for a metal's p."}, "notes": ["Our DFT code projects the states on free atoms' orbitals, made orthogonal by Löwdin's method, and our own script averages over energy, so counts and shares are approximate.", "A shell's centre is the mean energy of the middle 80% of its filled states, over all its element's atoms, and its marks are the means around their 10% and 90% points. Its count includes its share of the bonds, so a formally empty shell has one too.", "Energies are from the Fermi level, and states are counted down to −12 eV, or −17 for Ge 4s and Ge 4p. A shell may have gaps between its marks, so its centre is a mean and needn't be a level. Weight in a distant band can pull a mark far out, and the centre too.", "Densities of states are of both spins, and are converged to about 5%, except beside narrow peaks and in dips. Those at the Fermi level are averaged over about 0.1 eV, so beside a steep edge they take in its tail.", "The rest of the states lies in shells that aren't named, such as most elements' outer s, or in no orbital, as between the atoms. Most metals' empty p shells aren't projected on, so their neighbours' counts and shares take in part of that weight.", "These states are calculated without spin–orbit coupling, which would split Re 5d."], "values": {"filled_shells": {"Re 5d": {"electrons_per_atom": 6.1, "centre_eV": -2.57, "lower_mark_eV": -6.4, "upper_mark_eV": -0.7}, "Ge 4s": {"electrons_per_atom": 1.4, "centre_eV": -8.52, "lower_mark_eV": -11.6, "upper_mark_eV": -3.2}, "Ge 4p": {"electrons_per_atom": 2.6, "centre_eV": -3.65, "lower_mark_eV": -9.0, "upper_mark_eV": -0.9}}, "states_at_the_fermi_level_per_eV_per_atom": 0.38, "mean_states_per_eV_per_atom_in_ranges_from_the_fermi_level": {"−1.5 to 0 eV": 0.65, "−0.3 to 0 eV": 0.38, "0 to 0.3 eV": 0.33, "0 to 1.5 eV": 0.22}, "shares_at_the_fermi_level_percent": {"Re 5d": 76, "Ge 4p": 18, "Ge 4s": 4, "the rest": 2}, "states_at_the_fermi_level_per_eV_per_atom_of_its_element": {"Re 5d": 0.87, "Ge 4s": 0.022, "Ge 4p": 0.1}}, "structure": {"cell": {"a": 9.048, "b": 3.209, "c": 7.522, "beta": 117.84}, "sites": [["Re", "4i", 0.1502, 0, 0.1899], ["Ge", "4i", 0.1497, 0, 0.5404], ["Ge", "4i", 0.4001, 0, 0.1118]], "relaxed_in": "r²SCAN", "starting_structure": "a calculated one from the Materials Project"}, "ground_state": {"method": "r²SCAN", "program": "our DFT code", "energy_above_hull_meV_per_atom": 34, "magnetic_order": "none"}, "notes_on_the_results": {"notes": ["Within 1.5 eV of the Fermi level the density of states, per eV and atom and averaged over about 0.1 eV, is highest (0.91) at −1.35 eV. Within 1.5 eV of the Fermi level it is lowest (0.16) at +1.20 eV."]}, "run_times": {"this_property": ["Our DFT code, r²SCAN single point with density of states (6 atoms, 12×12×12 k-mesh, 22×22×22 k-mesh for the density of states): 71 s on 16 vCPUs (AMD EPYC)."]}}